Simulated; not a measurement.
{"formula": "TiCuGe", "space_group": "Pnma", "property": "shifts of the vibrations at Γ with pressure", "method": {"name": "harmonic modes at Γ, from force constants by perturbation theory in r²SCAN, in cells with 2% less and more volume, with the shape and atoms relaxed", "program": "The DFT code, with our own scripts for the modes and their slopes", "known_error": "In our only test on a metal, Sb, the slope was nearly twice the measured one, while in 14 insulators without moments, half of 62 measured slopes, all under 10 cm⁻¹ per GPa, were met within 0.4."}, "notes": ["A Grüneisen parameter is −d ln ν/d ln V, and a slope is that times the frequency over the bulk modulus, both at zero pressure and 0 K.", "In our tests, two codes' Grüneisen parameters differed by up to 0.15 for lines above 170 cm⁻¹, and mostly by up to 0.4 for those from 90 to 150, and none under 90 was compared. For a line near 90 cm⁻¹ that pressure softens fast, they were −5.9 and −4.4.", "In our tests on 20 non-magnetic metals in r²SCAN, 1.5 times the k-points along each axis changed the highest line's Grüneisen parameter by 3% or less in 18, and by 10 and 14% in the other two.", "The k-points can move a metal's low modes far: in our tests a denser mesh raised one by half in one metal, and made a large imaginary one real in another.", "The remaining notes are on the crystal's structure and ground state.", "A real form can lie above another if it is made at high pressure or temperature. DFT can also misrank two forms, as r²SCAN puts rutile above anatase, and hcp Co above bcc."], "caution": "Some of these results are doubtful; see the notes after them.", "structure": {"cell": {"a": 6.263, "b": 3.799, "c": 7.246}, "sites": [["Ti", "4c", 0.0212, 0.25, 0.1847], ["Cu", "4c", 0.1526, 0.25, 0.5672], ["Ge", "4c", 0.2632, 0.25, 0.8832]], "relaxed_in": "r²SCAN", "starting_structure": "a calculated one from the Materials Project"}, "values": {"highest_mode_slope_cm-1_per_GPa": 4.0, "highest_mode_gruneisen_parameter": 2.03, "least_gruneisen_parameter_of_modes_from_50_cm-1": 1.1, "modes": [{"frequency_cm-1": 77, "symmetry": "Ag", "allowed_in": "Raman", "gruneisen_parameter": 1.1, "slope_cm-1_per_GPa": 0.5, "kinetic_energy_and_motion": "Cu 47%, Ge 40%"}, {"frequency_cm-1": 106, "symmetry": "B1g", "allowed_in": "Raman", "gruneisen_parameter": 1.6, "slope_cm-1_per_GPa": 1.2, "kinetic_energy_and_motion": "Cu 49%, Ge 44%"}, {"frequency_cm-1": 111, "symmetry": "Ag", "allowed_in": "Raman", "gruneisen_parameter": 1.7, "slope_cm-1_per_GPa": 1.3, "kinetic_energy_and_motion": "Ge 55%, Cu 26%, Ti 19%"}, {"frequency_cm-1": 112, "symmetry": "B2g", "allowed_in": "Raman", "gruneisen_parameter": 1.8, "slope_cm-1_per_GPa": 1.4, "kinetic_energy_and_motion": "Cu 67%, Ge 27%"}, {"frequency_cm-1": 112, "symmetry": "Au", "allowed_in": "neither Raman nor infrared", "gruneisen_parameter": 2.0, "slope_cm-1_per_GPa": 1.5, "kinetic_energy_and_motion": "Cu 65%, Ge 35%"}, {"frequency_cm-1": 117, "symmetry": "B1u", "allowed_in": "infrared", "gruneisen_parameter": 1.7, "slope_cm-1_per_GPa": 1.3, "kinetic_energy_and_motion": "Cu 55%, Ge 32%"}, {"frequency_cm-1": 120, "symmetry": "B3g", "allowed_in": "Raman", "gruneisen_parameter": 1.9, "slope_cm-1_per_GPa": 1.5, "kinetic_energy_and_motion": "Cu 62%, Ge 37%"}, {"frequency_cm-1": 148, "symmetry": "B3u", "allowed_in": "infrared", "gruneisen_parameter": 1.7, "slope_cm-1_per_GPa": 1.7, "kinetic_energy_and_motion": "Cu 49%, Ge 37%"}, {"frequency_cm-1": 171, "symmetry": "Ag", "allowed_in": "Raman", "gruneisen_parameter": 1.77, "slope_cm-1_per_GPa": 2.0, "kinetic_energy_and_motion": "Cu 62%, Ti 25%; stretches Cu–Ge"}, {"frequency_cm-1": 177, "symmetry": "B1g", "allowed_in": "Raman", "gruneisen_parameter": 2.02, "slope_cm-1_per_GPa": 2.4, "kinetic_energy_and_motion": "Ti 61%, Cu 31%"}, {"frequency_cm-1": 181, "symmetry": "B2g", "allowed_in": "Raman", "gruneisen_parameter": 1.79, "slope_cm-1_per_GPa": 2.2, "kinetic_energy_and_motion": "Ti 41%, Ge 31%, Cu 28%; stretches Cu–Ge"}, {"frequency_cm-1": 185, "symmetry": "B1u", "allowed_in": "infrared", "gruneisen_parameter": 1.91, "slope_cm-1_per_GPa": 2.4, "kinetic_energy_and_motion": "Cu 48%, Ge 28%, Ti 24%; stretches Cu–Ge"}, {"frequency_cm-1": 190, "symmetry": "B3u", "allowed_in": "infrared", "gruneisen_parameter": 2.01, "slope_cm-1_per_GPa": 2.6, "kinetic_energy_and_motion": "Cu 56%, Ti 37%; stretches Cu–Ge"}, {"frequency_cm-1": 191, "symmetry": "B2g", "allowed_in": "Raman", "gruneisen_parameter": 1.87, "slope_cm-1_per_GPa": 2.4, "kinetic_energy_and_motion": "Cu 63%, Ge 23%; stretches Cu–Ge"}, {"frequency_cm-1": 204, "symmetry": "B2u", "allowed_in": "infrared", "gruneisen_parameter": 2.31, "slope_cm-1_per_GPa": 3.2, "kinetic_energy_and_motion": "Cu 54%, Ti 44%"}, {"frequency_cm-1": 211, "symmetry": "B2g", "allowed_in": "Raman", "gruneisen_parameter": 1.99, "slope_cm-1_per_GPa": 2.8, "kinetic_energy_and_motion": "Ti 57%, Ge 22%, Cu 20%"}, {"frequency_cm-1": 217, "symmetry": "Au", "allowed_in": "neither Raman nor infrared", "gruneisen_parameter": 2.14, "slope_cm-1_per_GPa": 3.1, "kinetic_energy_and_motion": "Ti 77%"}, {"frequency_cm-1": 221, "symmetry": "Ag", "allowed_in": "Raman", "gruneisen_parameter": 1.93, "slope_cm-1_per_GPa": 2.9, "kinetic_energy_and_motion": "Ti 66%, Cu 26%"}, {"frequency_cm-1": 223, "symmetry": "B3g", "allowed_in": "Raman", "gruneisen_parameter": 2.01, "slope_cm-1_per_GPa": 3.0, "kinetic_energy_and_motion": "Ti 88%"}, {"frequency_cm-1": 228, "symmetry": "B3u", "allowed_in": "infrared", "gruneisen_parameter": 1.86, "slope_cm-1_per_GPa": 2.9, "kinetic_energy_and_motion": "Ti 42%, Cu 37%, Ge 21%; stretches Cu–Ge"}, {"frequency_cm-1": 232, "symmetry": "B2g", "allowed_in": "Raman", "gruneisen_parameter": 1.75, "slope_cm-1_per_GPa": 2.8, "kinetic_energy_and_motion": "Ge 61%, Ti 26%"}, {"frequency_cm-1": 235, "symmetry": "B1u", "allowed_in": "infrared", "gruneisen_parameter": 2.0, "slope_cm-1_per_GPa": 3.2, "kinetic_energy_and_motion": "Ti 68%, Ge 26%"}, {"frequency_cm-1": 236, "symmetry": "B3u", "allowed_in": "infrared", "gruneisen_parameter": 1.79, "slope_cm-1_per_GPa": 2.9, "kinetic_energy_and_motion": "Ge 56%, Ti 24%, Cu 21%; stretches Cu–Ge"}, {"frequency_cm-1": 243, "symmetry": "B1u", "allowed_in": "infrared", "gruneisen_parameter": 1.87, "slope_cm-1_per_GPa": 3.1, "kinetic_energy_and_motion": "Ti 40%, Ge 34%, Cu 26%; stretches Cu–Ge"}, {"frequency_cm-1": 259, "symmetry": "B3g", "allowed_in": "Raman", "gruneisen_parameter": 1.88, "slope_cm-1_per_GPa": 3.3, "kinetic_energy_and_motion": "Ge 57%, Cu 31%; stretches Cu–Ge"}, {"frequency_cm-1": 261, "symmetry": "B3u", "allowed_in": "infrared", "gruneisen_parameter": 1.75, "slope_cm-1_per_GPa": 3.1, "kinetic_energy_and_motion": "Ti 58%, Ge 40%"}, {"frequency_cm-1": 263, "symmetry": "Ag", "allowed_in": "Raman", "gruneisen_parameter": 2.03, "slope_cm-1_per_GPa": 3.6, "kinetic_energy_and_motion": "Ti 50%, Ge 37%"}, {"frequency_cm-1": 265, "symmetry": "Au", "allowed_in": "neither Raman nor infrared", "gruneisen_parameter": 1.76, "slope_cm-1_per_GPa": 3.2, "kinetic_energy_and_motion": "Ge 52%, Cu 25%, Ti 23%; stretches Cu–Ge"}, {"frequency_cm-1": 268, "symmetry": "B2g", "allowed_in": "Raman", "gruneisen_parameter": 2.05, "slope_cm-1_per_GPa": 3.7, "kinetic_energy_and_motion": "Ti 55%, Ge 35%"}, {"frequency_cm-1": 270, "symmetry": "B2u", "allowed_in": "infrared", "gruneisen_parameter": 1.86, "slope_cm-1_per_GPa": 3.4, "kinetic_energy_and_motion": "Ge 58%, Ti 30%; stretches Cu–Ge"}, {"frequency_cm-1": 272, "symmetry": "B1u", "allowed_in": "infrared", "gruneisen_parameter": 1.89, "slope_cm-1_per_GPa": 3.5, "kinetic_energy_and_motion": "Ge 41%, Cu 31%, Ti 29%; stretches Cu–Ge"}, {"frequency_cm-1": 274, "symmetry": "Ag", "allowed_in": "Raman", "gruneisen_parameter": 1.81, "slope_cm-1_per_GPa": 3.4, "kinetic_energy_and_motion": "Ge 48%, Ti 27%, Cu 26%; stretches Cu–Ge"}, {"frequency_cm-1": 289, "symmetry": "B1g", "allowed_in": "Raman", "gruneisen_parameter": 2.03, "slope_cm-1_per_GPa": 4.0, "kinetic_energy_and_motion": "Ge 48%, Ti 32%, Cu 20%; stretches Cu–Ge"}], "bulk_modulus_GPa": 147, "percent_change_of_axes_for_1_percent_of_volume": {"a": 0.4, "b": 0.26, "c": 0.34}}, "ground_state": {"method": "r²SCAN", "program": "dft", "energy_above_hull_meV_per_atom": 22, "magnetic_order": "none"}, "notes_on_the_results": {"notes": ["If it's really a metal, free electrons largely hide the infrared lines.", "A separate calculation of its harmonic spectrum, by frozen waves, found no imaginary mode at its own wavevectors.", "The remaining notes are on the crystal's structure and ground state.", "The crystal lies 22 meV per atom above another structure of this formula, one built by analogy with a form of HfCuGe, in space group I4/mmm."]}, "run_times": {"this_property": ["r²SCAN relaxation in a fixed cell, 6 runs (12 atoms, 540 k-points): from 15 s (2 steps) to 65 s (4 steps) on 16 vCPUs, summing to 3.2 min.", "r²SCAN DFPT Γ-point phonons with their ground state, 3 runs (12 atoms, 540 k-points): 22 to 72 min each on 16 vCPUs, summing to 2.0 h.", "Together these used 32 vCPU-hours."]}}